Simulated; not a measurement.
{"formula": "RuOF", "space_group": "P2_1/c", "property": "magnetic ground state among collinear orders", "method": {"name": "r²SCAN", "program": "dft", "known_error": "On oxides and halides that come out as metals without a U in our tests, it told rightly whether a magnet has a net moment or is an antiferromagnet in 25 of 44, and gave moments to 32 of 38 that have no magnetic order. Its competing phases and elements may have used any of our builds. Put on one zero, their energies agreed within 0.13 meV per atom in nine of ten, but about one magnetic run in fifty ended in another state."}, "structure": {"cell": {"a": 5.039, "b": 4.688, "c": 5.66, "beta": 98.92}, "sites": [["Ru", "4e", 0.2364, 0.0272, 0.3654], ["O", "4e", 0.0849, 0.1976, 0.6352], ["F", "4e", 0.4061, 0.7115, 0.6092]], "relaxed_in": "r²SCAN", "starting_structure": "a calculated one from the Open Quantum Materials Database"}, "values": {"magnetic_order": "none", "kind_of_order_is_decided_in_this_method": true, "net_moment_μB_per_formula_unit": 0.0}, "ground_state": {"method": "r²SCAN", "program": "dft", "energy_above_hull_meV_per_atom": 105}, "notes_on_the_results": {"notes": ["No lower state came from starting with parallel or opposed spins."]}}